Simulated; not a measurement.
{"formula": "Ca3AgAu3", "space_group": "Imm2", "property": "relaxed structure and formation energy", "method": {"name": "r²SCAN", "program": "dft", "known_error": "On alloys and other crystals with few anions or none in our tests, it missed measured formation enthalpies by 0.05 eV per atom and volumes by 1.5% on average. Its competing phases and elements may have used any of our builds. Put on one zero, their energies agreed within 0.13 meV per atom in nine of ten, but about one magnetic run in fifty ended in another state."}, "notes": ["A learned potential took the relaxation's first steps, and DFT finished it. No distortion of lower symmetry was looked for, except any that an order of spins or orbitals brings, so the crystal may be unstable against one.", "The values with spin–orbit coupling rest on a further run, with no atom moved. All the others leave it out.", "The hull is built from a list of measured and predicted phases of these elements, in the same method. Most of those were relaxed by a learned potential and then loosely by DFT, which in a few left the potential's cell as it was.", "In our tests the cohesive energies of 22 transition metals missed by 0.4 eV per atom on average, and a compound carries its elements' errors in proportion.", "The states at the Fermi level are averaged over about 0.1 eV.", "A label such as Ca1 counts that element's sites, in the structure's order.", "The formation energy is relative to fcc Ca, fcc Ag and fcc Au.", "Our list of phases has no other structure of this formula, so none was compared."], "values": {"formation_energy_eV_per_atom": -0.694, "energy_above_hull_meV_per_atom": 41, "cohesive_energy_eV_per_atom": 3.46, "band_gap_eV": 0.0, "states_at_fermi_level_per_eV_per_atom": 0.43, "unenhanced_sommerfeld_coefficient_mJ_per_K2_per_mol_of_atoms": 1.01, "density_g_per_cm3": 7.89, "volume_Å3_per_atom": 24.62, "magnetic_order": "none", "formation_energy_with_spin_orbit_eV_per_atom": -0.694, "band_gap_with_spin_orbit_eV": 0.0, "states_at_fermi_level_with_spin_orbit_per_eV_per_atom": 0.44, "dimensions_of_bonding": 3, "is_polar": true, "nearest_neighbours_Å": {"Ag–Au": 2.69, "Au–Au": 2.82, "Ca–Au": 3.03}, "neighbours": {"Ca1": "7 Au (4 at 3.03, 2 at 3.10 and 1 at 3.15 Å) and 6 Ca (4 at 3.83 and 2 at 3.90 Å)", "Ca2": "5 Au (4 at 3.04 and 1 at 3.09 Å), 2 Ag at 3.11 Å and 6 Ca (4 at 3.83 and 2 at 3.90 Å)", "Ca3": "8 Au (4 at 3.19, 2 at 3.53 and 2 at 3.74 Å) and 4 Ag at 3.31 Å", "Ag": "3 Au (1 at 2.69 and 2 at 2.80 Å) and 6 Ca (2 at 3.11 and 4 at 3.31 Å)", "Au1": "2 Au at 2.82 Å and 7 Ca (4 at 3.03, 1 at 3.09 and 2 at 3.53 Å)", "Au2": "2 Ag at 2.80 Å and 7 Ca (4 at 3.04, 1 at 3.15 and 2 at 3.74 Å)", "Au3": "1 Ag at 2.69 Å, 2 Au at 2.82 Å and 6 Ca (2 at 3.10 and 4 at 3.19 Å)"}, "shortest_distances_of_other_pairs_Å": {"Ag–Ag": 3.9}, "lowest_mixture_of_other_formulas": [{"formula": "CaAu", "space_group": "P2_1/m", "share_of_atoms": 0.571, "formation_energy_eV_per_atom": -0.853, "structure_is_by_analogy": true}, {"formula": "CaAgAu", "space_group": "Pnma", "share_of_atoms": 0.429, "formation_energy_eV_per_atom": -0.579, "structure_is_by_analogy": true}], "energy_above_that_mixture_meV_per_atom": 41}, "structure": {"cell": {"a": 3.904, "b": 4.437, "c": 19.895}, "sites": [["Ca", "2a", 0, 0, 0], ["Ca", "2a", 0, 0, 0.3779], ["Ca", "2b", 0, 0.5, 0.1814], ["Ag", "2b", 0, 0.5, 0.7561], ["Au", "2a", 0, 0, 0.5335], ["Au", "2a", 0, 0, 0.8415], ["Au", "2b", 0, 0.5, 0.6207]], "relaxed_in": "r²SCAN", "before_relaxation": {"source": "a calculated one from the Alexandria database", "space_group": "Imm2", "cell": {"a": 3.914, "b": 4.499, "c": 20.04}, "sites": [["Ca", "2a", 0, 0, 0], ["Ca", "2a", 0, 0, 0.3787], ["Ca", "2b", 0, 0.5, 0.1819], ["Ag", "2b", 0, 0.5, 0.7567], ["Au", "2a", 0, 0, 0.5335], ["Au", "2a", 0, 0, 0.8426], ["Au", "2b", 0, 0.5, 0.6208]]}}, "notes_on_the_results": {"notes": ["No lower state came from starting with parallel spins."]}, "run_times": {"relaxation_and_ground_state": ["The learned potential PET-MAD, first guess at the structure, which DFT may not use (7 atoms): 9 s on 4 vCPUs (Intel Xeon).", "r²SCAN single point, 5 runs (7 atoms): from 12 s (200 k-points, light settings) to 25 s (560 k-points) on 4 vCPUs (AMD EPYC), summing to 92 s.", "r²SCAN relaxation (7 atoms, 240 k-points, 5 steps): 15 s on 16 vCPUs (AMD EPYC).", "r²SCAN single point with band energies (7 atoms, 240 k-points, bands at 229 k-points): 21 s on 16 vCPUs (AMD EPYC).", "r²SCAN single point with density of states (7 atoms, 144 k-points, 1,152-point k-mesh for the density of states): 15 s on 16 vCPUs (AMD EPYC).", "r²SCAN+SOC single point with density of states (7 atoms, 144 k-points, 1,152-point k-mesh for the density of states): 48 s on 16 vCPUs (AMD EPYC).", "Together these used 33 vCPU-minutes."]}}